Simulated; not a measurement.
{"formula": "Ba3ZnRu2O9", "space_group": "P6_3/mmc", "property": "shifts of the vibrations at Γ with pressure", "method": {"name": "harmonic modes at Γ, from force constants by displacements in r²SCAN, in cells with 2% less and more volume, with the shape and atoms relaxed, in the same magnetic order", "program": "The DFT code, with our own scripts for the modes and their slopes", "known_error": "We haven't tested a magnet's slopes against measurement, but in 14 insulators without moments, half of 62 measured slopes, all under 10 cm⁻¹ per GPa, were met within 0.4."}, "notes": ["A Grüneisen parameter is −d ln ν/d ln V, and a slope is that times the frequency over the bulk modulus, both at zero pressure and 0 K.", "In our tests, two codes' Grüneisen parameters differed by up to 0.15 for lines above 170 cm⁻¹, and mostly by up to 0.4 for those from 90 to 150, and none under 90 was compared. For a line near 90 cm⁻¹ that pressure softens fast, they were −5.9 and −4.4.", "Polar modes are taken at their transverse frequencies.", "The remaining notes are on the crystal's structure and ground state.", "r²SCAN can choose the wrong magnetic order, or give one to a crystal that really has none."], "caution": "Some of these results are doubtful; see the notes after them.", "values": {"highest_mode_slope_cm-1_per_GPa": 6.8, "highest_mode_gruneisen_parameter": 1.08, "least_gruneisen_parameter_of_modes_from_50_cm-1": -0.58, "modes": [{"frequency_cm-1": 56, "symmetry": "E2g", "allowed_in": "Raman", "gruneisen_parameter": 2.5, "slope_cm-1_per_GPa": 1.1, "kinetic_energy_and_motion": "Ba 61%, Ru 23%, O 16%"}, {"frequency_cm-1": 58, "symmetry": "E2u", "allowed_in": "neither Raman nor infrared", "gruneisen_parameter": 2.7, "slope_cm-1_per_GPa": 1.3, "kinetic_energy_and_motion": "Ba 53%, O 20%, Ru 15%"}, {"frequency_cm-1": 74, "symmetry": "E1g", "allowed_in": "Raman", "gruneisen_parameter": 3.4, "slope_cm-1_per_GPa": 2.1, "kinetic_energy_and_motion": "O 45%, Ba 35%, Ru 21%"}, {"frequency_cm-1": 84, "symmetry": "B1g", "allowed_in": "neither Raman nor infrared", "gruneisen_parameter": 2.8, "slope_cm-1_per_GPa": 1.9, "kinetic_energy_and_motion": "Ba 98%"}, {"frequency_cm-1": 93, "symmetry": "A2u", "allowed_in": "infrared", "gruneisen_parameter": 2.8, "slope_cm-1_per_GPa": 2.1, "kinetic_energy_and_motion": "Ba 90%"}, {"frequency_cm-1": 94, "symmetry": "A1g", "allowed_in": "Raman", "gruneisen_parameter": 2.6, "slope_cm-1_per_GPa": 2.0, "kinetic_energy_and_motion": "Ba 99%"}, {"frequency_cm-1": 95, "symmetry": "B2u", "allowed_in": "neither Raman nor infrared", "gruneisen_parameter": 2.6, "slope_cm-1_per_GPa": 2.1, "kinetic_energy_and_motion": "Ba 97%"}, {"frequency_cm-1": 101, "symmetry": "B1g", "allowed_in": "neither Raman nor infrared", "gruneisen_parameter": 2.2, "slope_cm-1_per_GPa": 1.8, "kinetic_energy_and_motion": "Ba 96%"}, {"frequency_cm-1": 105, "symmetry": "A2g", "allowed_in": "neither Raman nor infrared", "gruneisen_parameter": 3.4, "slope_cm-1_per_GPa": 3.0, "kinetic_energy_and_motion": "O 100%"}, {"frequency_cm-1": 106, "symmetry": "E1u", "allowed_in": "infrared", "gruneisen_parameter": 2.5, "slope_cm-1_per_GPa": 2.2, "kinetic_energy_and_motion": "Ba 95%"}, {"frequency_cm-1": 107, "symmetry": "A2u", "allowed_in": "infrared", "gruneisen_parameter": 3.3, "slope_cm-1_per_GPa": 3.0, "kinetic_energy_and_motion": "Ba 54%, Ru 27%, O 18%"}, {"frequency_cm-1": 113, "symmetry": "E2g", "allowed_in": "Raman", "gruneisen_parameter": 2.3, "slope_cm-1_per_GPa": 2.1, "kinetic_energy_and_motion": "Ba 99%"}, {"frequency_cm-1": 119, "symmetry": "E1g", "allowed_in": "Raman", "gruneisen_parameter": 2.9, "slope_cm-1_per_GPa": 2.8, "kinetic_energy_and_motion": "Ba 65%, O 29%"}, {"frequency_cm-1": 128, "symmetry": "E2u", "allowed_in": "neither Raman nor infrared", "gruneisen_parameter": 2.9, "slope_cm-1_per_GPa": 3.1, "kinetic_energy_and_motion": "Ba 46%, O 28%, Ru 19%"}, {"frequency_cm-1": 128, "symmetry": "E1u", "allowed_in": "infrared", "gruneisen_parameter": 3.0, "slope_cm-1_per_GPa": 3.2, "kinetic_energy_and_motion": "Ba 51%, Ru 23%, O 19%"}, {"frequency_cm-1": 132, "symmetry": "E2g", "allowed_in": "Raman", "gruneisen_parameter": 3.3, "slope_cm-1_per_GPa": 3.6, "kinetic_energy_and_motion": "Ba 39%, O 35%, Ru 26%"}, {"frequency_cm-1": 148, "symmetry": "B1g", "allowed_in": "neither Raman nor infrared", "gruneisen_parameter": 1.7, "slope_cm-1_per_GPa": 2.1, "kinetic_energy_and_motion": "Ru 70%, O 25%"}, {"frequency_cm-1": 149, "symmetry": "B1u", "allowed_in": "neither Raman nor infrared", "gruneisen_parameter": 2.4, "slope_cm-1_per_GPa": 2.9, "kinetic_energy_and_motion": "O 100%"}, {"frequency_cm-1": 157, "symmetry": "B2u", "allowed_in": "neither Raman nor infrared", "gruneisen_parameter": 1.2, "slope_cm-1_per_GPa": 1.6, "kinetic_energy_and_motion": "Zn 74%, Ru 16%"}, {"frequency_cm-1": 161, "symmetry": "B2g", "allowed_in": "neither Raman nor infrared", "gruneisen_parameter": 1.6, "slope_cm-1_per_GPa": 2.1, "kinetic_energy_and_motion": "O 100%"}, {"frequency_cm-1": 163, "symmetry": "E2u", "allowed_in": "neither Raman nor infrared", "gruneisen_parameter": 3.0, "slope_cm-1_per_GPa": 4.0, "kinetic_energy_and_motion": "Zn 72%, O 27%"}, {"frequency_cm-1": 173, "symmetry": "E1u", "allowed_in": "infrared", "gruneisen_parameter": 3.09, "slope_cm-1_per_GPa": 4.4, "kinetic_energy_and_motion": "Zn 77%"}, {"frequency_cm-1": 173, "symmetry": "E2g", "allowed_in": "Raman", "gruneisen_parameter": 1.17, "slope_cm-1_per_GPa": 1.7, "kinetic_energy_and_motion": "O 89%"}, {"frequency_cm-1": 179, "symmetry": "A2u", "allowed_in": "infrared", "gruneisen_parameter": 3.15, "slope_cm-1_per_GPa": 4.7, "kinetic_energy_and_motion": "Zn 81%"}, {"frequency_cm-1": 201, "symmetry": "A1u", "allowed_in": "neither Raman nor infrared", "gruneisen_parameter": 1.46, "slope_cm-1_per_GPa": 2.4, "kinetic_energy_and_motion": "O 100%"}, {"frequency_cm-1": 205, "symmetry": "E1u", "allowed_in": "infrared", "gruneisen_parameter": 1.2, "slope_cm-1_per_GPa": 2.0, "kinetic_energy_and_motion": "O 92%"}, {"frequency_cm-1": 240, "symmetry": "A1g", "allowed_in": "Raman", "gruneisen_parameter": -0.58, "slope_cm-1_per_GPa": -1.1, "kinetic_energy_and_motion": "Ru 76%, O 23%"}, {"frequency_cm-1": 243, "symmetry": "E1g", "allowed_in": "Raman", "gruneisen_parameter": 0.6, "slope_cm-1_per_GPa": 1.2, "kinetic_energy_and_motion": "Ru 59%, O 41%"}, {"frequency_cm-1": 247, "symmetry": "A2g", "allowed_in": "neither Raman nor infrared", "gruneisen_parameter": 1.36, "slope_cm-1_per_GPa": 2.8, "kinetic_energy_and_motion": "O 100%"}, {"frequency_cm-1": 253, "symmetry": "B1u", "allowed_in": "neither Raman nor infrared", "gruneisen_parameter": 1.31, "slope_cm-1_per_GPa": 2.8, "kinetic_energy_and_motion": "O 100%"}, {"frequency_cm-1": 254, "symmetry": "B2u", "allowed_in": "neither Raman nor infrared", "gruneisen_parameter": -0.04, "slope_cm-1_per_GPa": -0.1, "kinetic_energy_and_motion": "Ru 62%, Zn 23%"}, {"frequency_cm-1": 258, "symmetry": "E2u", "allowed_in": "neither Raman nor infrared", "gruneisen_parameter": 1.01, "slope_cm-1_per_GPa": 2.2, "kinetic_energy_and_motion": "O 49%, Ru 43%"}, {"frequency_cm-1": 292, "symmetry": "E2u", "allowed_in": "neither Raman nor infrared", "gruneisen_parameter": 0.87, "slope_cm-1_per_GPa": 2.1, "kinetic_energy_and_motion": "O 85%"}, {"frequency_cm-1": 299, "symmetry": "E1u", "allowed_in": "infrared", "gruneisen_parameter": 0.74, "slope_cm-1_per_GPa": 1.8, "kinetic_energy_and_motion": "O 95%"}, {"frequency_cm-1": 320, "symmetry": "A2u", "allowed_in": "infrared", "gruneisen_parameter": 0.64, "slope_cm-1_per_GPa": 1.7, "kinetic_energy_and_motion": "O 70%, Ru 29%"}, {"frequency_cm-1": 325, "symmetry": "E1g", "allowed_in": "Raman", "gruneisen_parameter": 0.85, "slope_cm-1_per_GPa": 2.3, "kinetic_energy_and_motion": "O 96%"}, {"frequency_cm-1": 326, "symmetry": "E2g", "allowed_in": "Raman", "gruneisen_parameter": 0.76, "slope_cm-1_per_GPa": 2.1, "kinetic_energy_and_motion": "O 98%"}, {"frequency_cm-1": 354, "symmetry": "B1g", "allowed_in": "neither Raman nor infrared", "gruneisen_parameter": 0.58, "slope_cm-1_per_GPa": 1.7, "kinetic_energy_and_motion": "O 93%"}, {"frequency_cm-1": 360, "symmetry": "A1g", "allowed_in": "Raman", "gruneisen_parameter": 0.43, "slope_cm-1_per_GPa": 1.3, "kinetic_energy_and_motion": "O 92%"}, {"frequency_cm-1": 364, "symmetry": "B2u", "allowed_in": "neither Raman nor infrared", "gruneisen_parameter": 0.41, "slope_cm-1_per_GPa": 1.2, "kinetic_energy_and_motion": "O 92%"}, {"frequency_cm-1": 383, "symmetry": "E2g", "allowed_in": "Raman", "gruneisen_parameter": 0.26, "slope_cm-1_per_GPa": 0.8, "kinetic_energy_and_motion": "O 89%"}, {"frequency_cm-1": 387, "symmetry": "E1u", "allowed_in": "infrared", "gruneisen_parameter": 0.22, "slope_cm-1_per_GPa": 0.7, "kinetic_energy_and_motion": "O 84%, Ru 15%"}, {"frequency_cm-1": 416, "symmetry": "E1g", "allowed_in": "Raman", "gruneisen_parameter": 1.15, "slope_cm-1_per_GPa": 4.0, "kinetic_energy_and_motion": "O 99%; stretches Ru–O"}, {"frequency_cm-1": 423, "symmetry": "E2u", "allowed_in": "neither Raman nor infrared", "gruneisen_parameter": 0.98, "slope_cm-1_per_GPa": 3.4, "kinetic_energy_and_motion": "O 100%; stretches Ru–O"}, {"frequency_cm-1": 492, "symmetry": "E1u", "allowed_in": "infrared", "gruneisen_parameter": 0.91, "slope_cm-1_per_GPa": 3.7, "kinetic_energy_and_motion": "O 88%; stretches Ru–O"}, {"frequency_cm-1": 493, "symmetry": "E2g", "allowed_in": "Raman", "gruneisen_parameter": 0.9, "slope_cm-1_per_GPa": 3.7, "kinetic_energy_and_motion": "O 88%; stretches Ru–O"}, {"frequency_cm-1": 498, "symmetry": "A2u", "allowed_in": "infrared", "gruneisen_parameter": 0.85, "slope_cm-1_per_GPa": 3.5, "kinetic_energy_and_motion": "O 83%, Ru 15%; stretches Ru–O"}, {"frequency_cm-1": 552, "symmetry": "E1g", "allowed_in": "Raman", "gruneisen_parameter": 1.69, "slope_cm-1_per_GPa": 7.7, "kinetic_energy_and_motion": "O 91%; stretches Ru–O"}, {"frequency_cm-1": 563, "symmetry": "E2g", "allowed_in": "Raman", "gruneisen_parameter": 1.63, "slope_cm-1_per_GPa": 7.6, "kinetic_energy_and_motion": "O 84%, Ru 16%; stretches Ru–O"}, {"frequency_cm-1": 569, "symmetry": "B1g", "allowed_in": "neither Raman nor infrared", "gruneisen_parameter": 0.54, "slope_cm-1_per_GPa": 2.5, "kinetic_energy_and_motion": "O 86%; stretches Ru–O"}, {"frequency_cm-1": 582, "symmetry": "A1g", "allowed_in": "Raman", "gruneisen_parameter": 0.66, "slope_cm-1_per_GPa": 3.2, "kinetic_energy_and_motion": "O 90%; stretches Ru–O"}, {"frequency_cm-1": 584, "symmetry": "B2u", "allowed_in": "neither Raman nor infrared", "gruneisen_parameter": 0.67, "slope_cm-1_per_GPa": 3.3, "kinetic_energy_and_motion": "O 88%; stretches Ru–O"}, {"frequency_cm-1": 620, "symmetry": "E2u", "allowed_in": "neither Raman nor infrared", "gruneisen_parameter": 1.5, "slope_cm-1_per_GPa": 7.7, "kinetic_energy_and_motion": "O 92%; stretches Ru–O"}, {"frequency_cm-1": 631, "symmetry": "E1u", "allowed_in": "infrared", "gruneisen_parameter": 1.44, "slope_cm-1_per_GPa": 7.5, "kinetic_energy_and_motion": "O 88%; stretches Ru–O"}, {"frequency_cm-1": 664, "symmetry": "A2u", "allowed_in": "infrared", "gruneisen_parameter": 1.22, "slope_cm-1_per_GPa": 6.7, "kinetic_energy_and_motion": "O 99%; stretches Ru–O"}, {"frequency_cm-1": 706, "symmetry": "B2u", "allowed_in": "neither Raman nor infrared", "gruneisen_parameter": 1.13, "slope_cm-1_per_GPa": 6.6, "kinetic_energy_and_motion": "O 94%; stretches Ru–O"}, {"frequency_cm-1": 754, "symmetry": "B1g", "allowed_in": "neither Raman nor infrared", "gruneisen_parameter": 1.12, "slope_cm-1_per_GPa": 7.0, "kinetic_energy_and_motion": "O 94%; stretches Ru–O"}, {"frequency_cm-1": 757, "symmetry": "A1g", "allowed_in": "Raman", "gruneisen_parameter": 1.08, "slope_cm-1_per_GPa": 6.8, "kinetic_energy_and_motion": "O 95%; stretches Ru–O"}], "bulk_modulus_GPa": 121, "percent_change_of_axes_for_1_percent_of_volume": {"a": 0.34, "c": 0.33}}, "structure": {"cell": {"a": 5.779, "c": 14.187}, "sites": [["Ba", "2b", 0, 0, 0.25], ["Ba", "4f", "1/3", "2/3", 0.0898], ["Zn", "2a", 0, 0, 0], ["Ru", "4f", "1/3", "2/3", 0.654], ["O", "6h", 0.5164, 0.0328, 0.25], ["O", "12k", 0.1716, 0.3432, 0.5838]], "relaxed_in": "r²SCAN", "starting_structure": "a calculated one from the Materials Project"}, "ground_state": {"method": "r²SCAN", "program": "dft", "energy_above_hull_meV_per_atom": 0, "magnetic_order": "antiferromagnetic"}, "notes_on_the_results": {"notes": ["Those differ slightly, which adds to the error of any difference between the runs, and can by itself fail a check.", "A separate calculation of its harmonic spectrum, by frozen waves, found no imaginary mode at its own wavevectors.", "The remaining notes are on the crystal's structure and ground state.", "Without a U, the gap in r²SCAN of a compound with moments on an open d shell can be several times too narrow.", "The ground state leaves out spin–orbit coupling, which is strong on Ru, and can change or remove the moments, and with them the order and any gap."]}, "run_times": {"this_property": ["r²SCAN relaxation in a fixed cell, 5 runs (30 atoms, 147 k-points, spin-polarised): from 25 s (1 step) to 72 s (4 steps) on 16 vCPUs, summing to 4.2 min.", "r²SCAN finite-difference Γ-point phonons with their ground state (30 atoms, 81 k-points, spin-polarised): 14 min on 16 vCPUs (AMD EPYC).", "r²SCAN finite-difference Γ-point phonons with their ground state, 3 runs (30 atoms, 324 k-points, spin-polarised): 59 to 70 min each on 16 vCPUs (AMD EPYC), summing to 3.2 h.", "Together these used 56 vCPU-hours."]}}